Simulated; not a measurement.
{"formula": "Cs3AlF6", "space_group": "R-3", "property": "orbital make-up of the electronic states", "method": {"name": "r²SCAN, with Löwdin's projections of the states", "program": "our DFT code", "known_error": "In our tests on 61 crystals, our DFT code and VASP agreed within 0.05 eV on a centre and 1 point on a share nine times in ten, but another choice of orbitals often changes a share by 10 to 60% of itself, and typically moves a centre by 0.1 eV, or by 0.3 for an early metal's d and 0.7 for a metal's p."}, "notes": ["Our DFT code projects the states on free atoms' orbitals, made orthogonal by Löwdin's method, and our own script averages over energy, so counts and shares are approximate.", "A shell's centre is the mean energy of the middle 80% of its filled states, over all its element's atoms, and its marks are the means around their 10% and 90% points. Its count includes its share of the bonds, so a formally empty shell has one too.", "What a shell has below the lowest energy that is counted, as in the 2s bands of N, O and F, is left out, so its count can be short.", "Energies are from the valence-band top, and states are counted down to −12 eV, or −17 for Cs 5p. A shell may have gaps between its marks, so its centre is a mean and needn't be a level. Weight in a distant band can pull a mark far out, and the centre too.", "The shares of the highest filled and the lowest empty state are means over any states that are degenerate with them. Those within 0.3 eV can differ, since a flatter band nearby can outweigh that state.", "The empty d shell of Cs isn't projected on, so the other atoms' shares take in part of that weight.", "These states are calculated without spin–orbit coupling, which would split Cs 5p.", "The remaining notes are on the crystal's structure and ground state.", "The gap of a halide in r²SCAN is typically 25 to 35% too narrow, by our tests."], "caution": "Some of these results are doubtful; see the notes after them.", "values": {"filled_shells": {"Cs 5p": {"electrons_per_atom": 5.9, "centre_eV": -4.93, "lower_mark_eV": -5.4, "upper_mark_eV": -3.6}, "Al 3p": {"electrons_per_atom": 0.5, "centre_eV": -2.46, "lower_mark_eV": -4.5, "upper_mark_eV": -1.7}, "F 2p": {"electrons_per_atom": 5.8, "centre_eV": -1.09, "lower_mark_eV": -2.9, "upper_mark_eV": -0.1}}, "shares_within_0.3_eV_of_the_valence_band_top_percent": {"F 2p": 99, "the rest": 1}, "shares_within_0.3_eV_of_the_conduction_band_bottom_percent": {"F 2p": 1, "the rest": 99}, "shares_of_the_highest_filled_state_percent": {"F 2p": 98, "the rest": 2}, "shares_of_the_lowest_empty_state_percent": {"the rest": 100}}, "structure": {"cell": {"a": 6.594, "c": 15.84}, "sites": [["Cs", "3a", 0, 0, 0], ["Cs", "6c", 0, 0, 0.2517], ["Al", "3b", 0, 0, 0.5], ["F", "18f", 0.0758, 0.504, 0.233]], "relaxed_in": "r²SCAN", "starting_structure": "a calculated one from the Open Quantum Materials Database"}, "ground_state": {"method": "r²SCAN", "program": "our DFT code", "energy_above_hull_meV_per_atom": 8, "magnetic_order": "none"}, "notes_on_the_results": {"notes": ["The highest energy at which Cs 5p holds most of the states is −4.44 eV, and the next band begins 0.65 eV above that.", "The rest of the states lies in shells that aren't named, such as most elements' outer s, or in no orbital, as between the atoms. At the conduction-band bottom it is so large that the named shells are a poor description. Most metals' empty p shells aren't projected on, so their neighbours' counts and shares take in part of that weight.", "The remaining notes are on the crystal's structure and ground state.", "The crystal lies 8 meV per atom above another structure of this formula, one built by analogy with a form of K₃AlF₆, in space group I4/m."]}, "run_times": {"this_property": ["Our DFT code, r²SCAN single point with density of states (10 atoms, 5×5×5 k-mesh, 11×11×11 k-mesh for the density of states): 14 s on 16 vCPUs (Intel Xeon)."]}}